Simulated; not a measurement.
{"formula": "LaMnSbO", "space_group": "P4/nmm", "property": "quasiparticle band gap", "method": {"name": "G₀W₀ from r²SCAN, without phonons or spin–orbit coupling, but for the values that name the coupling", "program": "VASP 6.6.1", "known_error": "In our tests on 16 magnetic insulators of 3d metals, G₀W₀ from r²SCAN missed the measured gap, mostly an optical one, by 0.35 eV on average and by 1.1 at worst, and was usually too narrow."}, "notes": ["VASP gives the quasiparticle levels, in the ground state's magnetic order, and our own scripts extrapolate them in k-points and basis and interpolate them between k-points.", "The remaining notes are on the crystal's structure and ground state.", "r²SCAN can choose the wrong magnetic order, or give one to a crystal that really has none."], "structure": {"origin_choice": 2, "cell": {"a": 4.246, "c": 9.614}, "sites": [["La", "2c", 0.25, 0.25, 0.3812], ["Mn", "2a", 0.75, 0.25, 0], ["Sb", "2c", 0.25, 0.25, 0.8221], ["O", "2b", 0.75, 0.25, 0.5]], "relaxed_in": "r²SCAN", "starting_structure": "a calculated one from the Materials Project"}, "values": {"band_gap_eV": 1.21, "gap_type": "indirect", "valence_top_at": "Γ", "conduction_bottom_at": "M", "least_direct_gap_eV": 1.51, "least_direct_gap_at": "Γ", "numerical_error_eV": 0.07, "band_gap_with_spin_orbit_eV": 1.06, "band_gap_in_r²SCAN_eV": 0.73, "quasiparticle_weight_at_valence_top": 0.73, "quasiparticle_weight_at_conduction_bottom": 0.7}, "ground_state": {"method": "r²SCAN", "program": "our DFT code", "energy_above_hull_meV_per_atom": 0, "band_gap_eV": 0.73, "band_gap_with_spin_orbit_eV": 0.64, "magnetic_order": "antiferromagnetic"}, "notes_on_the_results": {"notes": ["By their charge within the atoms' spheres, the states at the top are 34% Mn d and 14% Sb p, and those at the bottom 46% Mn d. In these runs r²SCAN's own gap is 0.73 eV. The electrons' permittivity ε∞, in the RPA on r²SCAN's orbitals, is 9.8 on the finest mesh, and 10.5 on the one before. The quasiparticles' weights Z are 0.73 at the top and 0.70 at the bottom.", "Convergence: meshes of 4, 16 and 32 k-points, with the screening and the empty bands cut off at 100 eV, put the two edge states 1.30 eV apart. Extrapolating the mesh changes that by +0.01 eV, and extrapolating the basis by −0.10 eV. These steps are numerical, and only their sum is G₀W₀'s gap. The basis's effect was found on a coarse mesh, with cutoffs of up to 330 eV, and carried to these states by a fit on their orbitals. The gap's numerical error is about ±0.07 eV, mostly from the basis.", "With spin–orbit coupling and the spins along c, the gap is 1.06 eV. The shifts are those of like states in self-consistent r²SCAN+U, at the edges' k-points and others near them in energy. That run has a U of 4 eV, starts from the collinear filling of the d orbitals, and tries no other."]}, "run_times": {"this_property": ["Our DFT code, r²SCAN single point with band energies (8 atoms, 216 k-points, bands at 5 k-points, spin-polarised): 23 s on 4 vCPUs (AMD EPYC)."]}}